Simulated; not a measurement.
{"property": "formation energy and charge levels of a defect in a 2D semiconductor or insulator", "host": "monolayer MoS₂ (2H)", "formula": "MoS2", "defect": "C on a site of S beside C on a site of S in the same plane of atoms", "symbol": "C_S–C_S", "series": ["Atoms on a site of S, beside another of the same in the same plane of atoms, in monolayer MoS₂, with what is put in changing", "Monolayers with C on the site of an anion beside C on the site of an anion in the same plane of atoms, with the host changing"], "method": "Plane-wave PAW DFT in our DFT code, on a free-standing monolayer that repeats only in its plane, with no symmetry and no vibrations. r²SCAN+rVV10 made 74 rough relaxations in a cell of 48 sites at one k-point, from different sites, remade bonds, random moves and net spins, and from the lowest neutral shapes among 120 relaxations in the learned potential PET-MAD and in another. r²SCAN+rVV10 relaxed the lowest few at each charge in the main cell of 108 sites at Γ, and HSE06, which has no dispersion here, relaxed the lowest few of those, and each charge's shape at the next. r²SCAN+rVV10 also tried HSE06's lowest. rev-vdW-DF2 relaxed only r²SCAN+rVV10's lowest, or failing that HSE06's. Each of these three functionals has its own lattice, which is held. Forces were brought under 0.025 eV/Å. The charges from −2 to +2 were tried. The screened hybrid is a single point on HSE06's structure. It is r²SCAN with a share of exact exchange that follows the sheet's calculated screening, from 6% at short range to 100% at long range. Spin–orbit coupling is only in the values that name it, which are single points with any moment along the normal. Each listed charge's lowest state in the main cell was tested by our DFT code's search for lower electronic states. A charged cell is corrected to a lone defect by our own form of the dielectric-slab correction (after Komsa and others, Phys. Rev. X 4, 031044), with r²SCAN+rVV10's static polarisabilities and the far atoms' potentials. The large cell has 243 sites.", "lab_check_and_known_error": "This kind missed its lab check for levels, sites and ionisation energies, and passed it for the type of doping. The levels were measured by tunnelling in Mo and W dichalcogenides on substrates, while these sheets are free, and are themselves uncertain by 0.1 to 0.35 eV. With spin–orbit shifts added, HSE06's one-electron levels missed 21 measured depths by 0.30 eV on average (14% of the gap, against a mark of 10%), mostly by being shallower, and ordered 87% of clearly different pairs rightly. Its charge transition levels missed 12 by 0.29 eV (15%), the screened hybrid's by 0.27 (14%), and both ordered only 55% rightly. HSE06 had the measured type of doping in 24 of 26 cases, and the site, shape or spin in 10 of 14, some of them measured on thicker crystals, and two hosts' ionisation energies missed by 3% on average. Before doubtful measurements were set aside those were 25 of 29, 10 of 15 and, for three hosts, 6%. No formation energy was checked against a measurement. In r²SCAN+rVV10, and mostly in Mo and W dichalcogenides, a cell about twice as large moved formation energies and levels by 0.02 eV on average (under 1% of the mean energy or gap), though a shallow carrier's can move by 0.2. In that functional VASP repeated 49 formation energies to 0.02 eV on average (0.7% of their mean size), and 99 levels to under 0.01 eV (0.3% of the gap). In 59 cases from across this kind, a search with three times the starts found an HSE06 state that was over 0.1 eV lower (4% of a typical gap) at 10 of 195 charges, by up to 0.85 eV, though at none in a Mo or W dichalcogenide.", "definitions": "A defect counts as named while its guests stay near their sites and no other atom leaves its own by most of a bond. Other defects of the same atoms, such as swaps, weren't searched in full. Charge transition levels are thermodynamic, between the lowest shapes and spins found at each charge, and include the weakly screened energy of charging a sheet in vacuum. Of the band gaps, only the screened hybrid's and G₀W₀'s have that energy too, so a level just beyond another method's edge (a negative depth) can be inside a free sheet's gap. The screened hybrid's depths can be a few tenths of an eV too large, as its gap is mostly wider than G₀W₀'s and lacks spin–orbit coupling. A substrate or a dielectric would narrow the gap, and make donors and acceptors shallower. A carrier spreads over the cell if its mean weight on the outer half of the atoms is over 60% of that on all. A charge that is only such a carrier isn't counted, and a method that doesn't hold a charge has no value for its levels. A defect that is positive at mid-gap acts as a donor, and one that is negative as an acceptor, while a neutral one may still be a deep trap. There two charges are given where a level lies within 0.1 eV, and a neutral defect's spread carrier counts as given up. The screening length is 2π times the in-plane polarisability. One-electron levels are Kohn–Sham eigenvalues above that method's valence band, aligned by the far atoms with no charge correction. They're among the ten bands on either side of the last filled one, less those that spread over the cell. Without spin or spin–orbit coupling each holds two electrons. HSE06's solid reservoirs have r²SCAN+rVV10's cells, which are scaled to its own minimum unless they hold layers, chains or molecules. In a limit that is rich in one of the host's elements, the monolayer sets the other's, and no further compound is considered. A method in which the monolayer is unstable against its elements has no such limits. Heights count from the bent sheet, and nearest atoms are in Å from the defect's middle, with z along the normal. Moments are Hirshfeld's. A small v is a vacancy.", "notes": ["C_S–C_S(-2) has another spin within 0.05 eV in HSE06, so its spin is undecided.", "C_S–C_S(-2) has opposed moments in HSE06, which favours them, so it may be a broken-symmetry stand-in for the true spin state. Its largest moment is 0.4 μB there, and 0.4 in r²SCAN+rVV10.", "In HSE06 the level to the charge +2 lies well inside the valence band, and isn't listed."], "host_values": {"lattice_constants_Å": {"HSE06": [3.15], "r²SCAN+rVV10": [3.172], "rev-vdW-DF2": [3.17]}, "bonds_in_HSE06_Å": {"Mo–S": [2.39]}, "band_gap_eV": {"HSE06": 2.22, "screened hybrid": 2.75, "r²SCAN+rVV10": 1.77, "rev-vdW-DF2": 1.73, "r²SCAN+rVV10 with spin–orbit coupling": 1.73, "G₀W₀ from r²SCAN, on HSE06's structure": 2.49}, "valence_band_from_the_vacuum_eV": {"HSE06": -6.38, "screened hybrid": -6.66, "r²SCAN+rVV10": -6.16, "rev-vdW-DF2": -6.16, "r²SCAN+rVV10 with spin–orbit coupling": -6.12}, "static_screening_length_in_r²SCAN+rVV10_Å": 42.2, "formation_energy_eV_per_formula_unit": {"HSE06": -2.92, "r²SCAN+rVV10": -2.78, "rev-vdW-DF2": -2.68}}, "formation_energy_when_neutral_eV": {"from graphite and α-S": {"HSE06": 7.94, "r²SCAN+rVV10": 7.72, "rev-vdW-DF2": 7.43, "r²SCAN+rVV10 in the large cell": 7.72}, "on the two limits": "They are lower bounds, since a guest's own compounds with the host's elements may form first, which can raise them by several eV.", "Mo-rich, with C from graphite": {"HSE06": 5.01, "r²SCAN+rVV10": 4.95, "rev-vdW-DF2": 4.75}, "S-rich, with C from graphite": {"HSE06": 7.94, "r²SCAN+rVV10": 7.72, "rev-vdW-DF2": 7.43}}, "energy_to_part_it_into_its_two_neutral_defects_eV": {"HSE06": 0.04, "r²SCAN+rVV10": 0.04, "rev-vdW-DF2": 0.04}, "charge_with_the_Fermi_level_at_mid_gap": {"HSE06": "0", "screened hybrid": "0", "r²SCAN+rVV10": "0", "rev-vdW-DF2": "0"}, "charges_stable_within_the_gap": {"HSE06": [0, -1], "screened hybrid": [1, 0, -1]}, "charge_transition_levels": [{"transition": "(+1/0)", "from_the_vacuum_eV": {"HSE06": -6.51, "screened hybrid": -6.51, "r²SCAN+rVV10": -6.44, "rev-vdW-DF2": -6.45, "r²SCAN+rVV10 with spin–orbit coupling": -6.43, "r²SCAN+rVV10 in the large cell": -6.43}, "above_the_valence_band_eV": {"HSE06": -0.13, "screened hybrid": 0.15, "r²SCAN+rVV10": -0.28, "rev-vdW-DF2": -0.29, "r²SCAN+rVV10 with spin–orbit coupling": -0.3, "r²SCAN+rVV10 in the large cell": -0.27}, "below_the_conduction_band_eV": {"HSE06": 2.36, "screened hybrid": 2.6, "r²SCAN+rVV10": 2.05, "rev-vdW-DF2": 2.01, "r²SCAN+rVV10 with spin–orbit coupling": 2.03, "r²SCAN+rVV10 in the large cell": 2.04}}, {"transition": "(0/-1)", "from_the_vacuum_eV": {"HSE06": -4.87, "screened hybrid": -4.97, "r²SCAN+rVV10": -4.94, "rev-vdW-DF2": -4.92, "r²SCAN+rVV10 with spin–orbit coupling": -4.94, "r²SCAN+rVV10 in the large cell": -4.94}, "above_the_valence_band_eV": {"HSE06": 1.5, "screened hybrid": 1.69, "r²SCAN+rVV10": 1.22, "rev-vdW-DF2": 1.24, "r²SCAN+rVV10 with spin–orbit coupling": 1.19, "r²SCAN+rVV10 in the large cell": 1.22}, "below_the_conduction_band_eV": {"HSE06": 0.72, "screened hybrid": 1.06, "r²SCAN+rVV10": 0.55, "rev-vdW-DF2": 0.49, "r²SCAN+rVV10 with spin–orbit coupling": 0.54, "r²SCAN+rVV10 in the large cell": 0.55}}, {"transition": "(-1/-2)", "from_the_vacuum_eV": {"HSE06": -3.85, "screened hybrid": -3.89, "r²SCAN+rVV10": -3.87, "rev-vdW-DF2": -3.91, "r²SCAN+rVV10 with spin–orbit coupling": -3.87, "r²SCAN+rVV10 in the large cell": -3.89}, "above_the_valence_band_eV": {"HSE06": 2.53, "screened hybrid": 2.77, "r²SCAN+rVV10": 2.29, "rev-vdW-DF2": 2.25, "r²SCAN+rVV10 with spin–orbit coupling": 2.25, "r²SCAN+rVV10 in the large cell": 2.27}, "below_the_conduction_band_eV": {"HSE06": -0.31, "screened hybrid": -0.02, "r²SCAN+rVV10": -0.52, "rev-vdW-DF2": -0.52, "r²SCAN+rVV10 with spin–orbit coupling": -0.53, "r²SCAN+rVV10 in the large cell": -0.5}}], "agreement_of_the_methods": "HSE06, r²SCAN+rVV10 and rev-vdW-DF2 agree on the sign of the formation energy from the elements, and span 0.51 eV, or 6% of the largest. HSE06, screened hybrid, r²SCAN+rVV10 and rev-vdW-DF2 agree on its charge at mid-gap. From the vacuum, the 4 functionals' (+1/0) levels span 0.07 eV, or 3% of HSE06's gap. From the vacuum, the 4 functionals' (0/-1) levels span 0.10 eV, or 5% of HSE06's gap. From the vacuum, the 4 functionals' (-1/-2) levels span 0.06 eV, or 3% of HSE06's gap.", "states": [{"charge": 1, "method": "HSE06", "net_spin_μB": 1, "structure": "One C lies 0.86 Å inwards from a site of S, with 3 Mo at 1.98, 2.00 and 2.04 Å. One C lies 0.86 Å inwards from a site of S, with 3 Mo at 1.98, 2.00 and 2.04 Å. The two sites are 3.15 Å apart, in one plane of atoms. The C and the other C are 3.18 Å apart.", "largest_moments_μB": ["Mo 0.35", "Mo 0.12", "Mo 0.12"], "Bader_charges_e": ["C -0.86", "C -0.86"], "one_electron_levels_in_the_gap_eV": {"HSE06": ["1.71: up, empty, 35% on S, 33% on C, 32% on Mo", "1.91 (×2): up, empty, 56% on Mo, 30% on S, 15% on C", "0.50: down, empty, 63% on Mo, 26% on S, 11% on C", "1.72: down, empty, 35% on S, 33% on C, 32% on Mo", "1.89: down, empty, 38% on Mo, 38% on S, 24% on C"], "r²SCAN+rVV10 with spin–orbit coupling": ["0.11: empty", "1.08 (×2): empty", "1.33 (×2): empty", "1.55: empty"]}, "charge_correction_eV": 0.76, "nearest_atoms": ["C 0.79 -1.38 0.59", "C -0.79 1.38 0.59", "Mo 2.38 -0.45 -0.15", "Mo 0.80 2.28 -0.15", "Mo 0.74 -3.24 -0.13", "Mo -2.44 2.27 -0.13", "Mo -0.87 -0.50 -0.20", "S -0.83 1.38 -1.72", "S 0.78 -1.41 -1.72", "S -2.33 -1.35 1.46", "S 2.31 -4.07 1.48", "S -2.37 4.03 1.48", "S 3.86 -1.37 1.48", "S 0.74 4.03 1.48", "S 2.29 1.32 1.45", "S -3.93 1.34 1.48", "S -0.80 -4.07 1.48", "Mo 3.91 -3.20 -0.05", "Mo -0.81 4.99 -0.05"]}, {"charge": 0, "method": "HSE06", "net_spin_μB": 0, "structure": "One C lies 0.78 Å inwards from a site of S, with 3 Mo at 2.00 Å. One C lies 0.78 Å inwards from a site of S, with 3 Mo at 2.00 Å. The two sites are 3.15 Å apart, in one plane of atoms. The C and the other C are 3.12 Å apart.", "Bader_charges_e": ["C -0.87", "C -0.87"], "one_electron_levels_in_the_gap_eV": {"HSE06": ["1.58: empty, 36% on C, 33% on S, 31% on Mo", "1.91: empty, 39% on S, 36% on Mo, 25% on C"], "r²SCAN+rVV10 with spin–orbit coupling": ["1.03 (×2): empty", "1.37 (×2): empty"]}, "nearest_atoms": ["C 0.78 -1.35 0.66", "C -0.78 1.35 0.66", "Mo 0.79 -3.19 -0.14", "Mo -2.37 2.28 -0.14", "Mo 2.37 -0.45 -0.16", "Mo 0.80 2.28 -0.16", "Mo -0.79 -0.46 -0.21", "S -0.80 1.40 -1.76", "S 0.81 -1.39 -1.76", "S 2.29 1.32 1.44", "S -2.30 -1.33 1.44", "S 3.88 -1.36 1.46", "S 0.76 4.04 1.46", "S -3.88 1.35 1.47", "S -0.77 -4.04 1.47", "S -2.34 4.05 1.48", "S 2.34 -4.05 1.48"]}, {"charge": -1, "method": "HSE06", "net_spin_μB": 1, "structure": "One C lies 0.65 Å inwards from a site of S, with 3 Mo at 2.02 Å. One C lies 0.66 Å inwards from a site of S, with 3 Mo at 2.02 Å. The two sites are 3.14 Å apart, in one plane of atoms. The C and the other C are 3.07 Å apart.", "largest_moments_μB": ["C 0.32", "C 0.30", "Mo -0.11", "Mo 0.07", "S 0.06", "S 0.06"], "Bader_charges_e": ["C -0.91", "C -0.91"], "one_electron_levels_in_the_gap_eV": {"HSE06": ["0.79: up, filled, 35% on C, 35% on Mo, 30% on S", "1.70: up, empty, 39% on Mo, 36% on S, 25% on C", "1.93: down, empty, 36% on Mo, 32% on C, 32% on S", "2.17: down, empty, 39% on S, 38% on Mo, 22% on C"], "r²SCAN+rVV10 with spin–orbit coupling": ["0.01 (×2): filled", "0.69: filled", "1.26: empty", "1.42: empty", "1.65: empty"]}, "charge_correction_eV": 0.76, "nearest_atoms": ["C 0.77 -1.33 0.79", "C -0.77 1.33 0.78", "Mo -0.75 -0.44 -0.18", "Mo 2.33 -0.48 -0.15", "Mo 0.75 2.26 -0.15", "Mo -2.32 2.25 -0.13", "Mo 0.79 -3.13 -0.13", "S -0.79 1.40 -1.80", "S 0.81 -1.38 -1.80", "S 2.26 1.31 1.45", "S -3.86 1.35 1.48", "S -0.77 -4.02 1.48", "S -2.30 -1.32 1.43", "S -2.33 4.04 1.47", "S 3.87 -1.36 1.47", "S 2.33 -4.03 1.47", "S 0.76 4.03 1.47"]}, {"charge": -2, "method": "HSE06", "net_spin_μB": 0, "structure": "One C lies 0.60 Å inwards from a site of S, with 3 Mo at 2.02 (×2) and 2.05 Å. One C lies 0.60 Å inwards from a site of S, with 3 Mo at 2.02 (×2) and 2.05 Å. The two sites are 3.15 Å apart, in one plane of atoms. The C and the other C are 3.07 Å apart.", "largest_moments_μB": ["C -0.43", "C 0.43", "S 0.06", "S -0.06", "Mo 0.05", "Mo -0.05"], "Bader_charges_e": ["C -0.93", "C -0.93"], "one_electron_levels_in_the_gap_eV": {"HSE06": ["0.07: up, filled, 60% on Mo, 33% on S, 8% on C", "0.22 (×2): up, filled, 70% on Mo, 26% on S", "1.03: up, filled, 38% on Mo, 32% on C, 30% on S", "0.07: down, filled, 60% on Mo, 33% on S, 8% on C", "0.22 (×2): down, filled, 70% on Mo, 25% on S", "1.04: down, filled, 38% on Mo, 32% on C, 30% on S"], "r²SCAN+rVV10 with spin–orbit coupling": ["0.11 (×4): filled", "0.23 (×2): filled", "0.98 (×2): filled"]}, "charge_correction_eV": 3.08, "nearest_atoms": ["C 0.77 -1.33 0.84", "C -0.77 1.33 0.84", "Mo 2.32 -0.48 -0.15", "Mo 0.74 2.25 -0.15", "Mo 0.79 -3.10 -0.13", "Mo -2.29 2.24 -0.13", "Mo -0.74 -0.43 -0.21", "S -0.78 1.40 -1.81", "S 0.82 -1.38 -1.81", "S 2.26 1.31 1.45", "S -2.26 -1.30 1.44", "S -3.85 1.36 1.48", "S -0.75 -4.01 1.48", "S 3.87 -1.35 1.47", "S 0.77 4.02 1.47", "S -2.32 4.03 1.47", "S 2.33 -4.03 1.47"], "next_states_found": [{"higher_by_eV": {"HSE06": 0.04}, "net_spin_μB": 2, "structure": "One C lies 0.60 Å inwards from a site of S, with 3 Mo at 2.02 and 2.04 (×2) Å. One C lies 0.60 Å inwards from a site of S, with 3 Mo at 2.02 and 2.04 (×2) Å. The two sites are 3.15 Å apart, in one plane of atoms. The C and the other C are 3.07 Å apart."}]}], "lowest_neutral_shapes_of_the_search": [{"method": "r²SCAN+rVV10, roughly, in the small cell", "above_the_lowest_eV": 0.0, "net_spin_μB": 0, "structure": "One C lies 0.75 Å inwards from a site of S, with 3 Mo at 2.01 (×2) and 2.03 Å. One C lies 0.75 Å inwards from a site of S, with 3 Mo at 2.02 Å. The two sites are 3.18 Å apart, in one plane of atoms. The C and the other C are 3.15 Å apart."}, {"method": "r²SCAN+rVV10, roughly, in the small cell", "above_the_lowest_eV": 2.18, "net_spin_μB": 0, "structure": "One C lies 0.63 Å inwards and 0.10 Å sideways from a site of S, with 3 Mo at 1.90 and 2.04 (×2) Å. One C lies 0.67 Å inwards and 1.18 Å sideways from a site of S, with 1 S at 1.78 Å and 3 Mo at 2.01, 2.06 and 2.65 Å. From it, that site's other neighbours are 1 Mo at 3.06 Å. The two sites are 3.17 Å apart, in one plane of atoms. The C and the other C are 3.23 Å apart."}], "run_times": ["r²SCAN+rVV10 single point in our DFT code (48 atoms): 16 s on 4 vCPUs (AMD EPYC).", "r²SCAN+rVV10 rough relaxations of the search, up to eight in turn, in our DFT code, 16 runs (48 atoms): 29 to 544 s each on 4 vCPUs (AMD EPYC, Intel Xeon).", "relaxations with a learned potential, and not DFT (48 atoms): 7 s on one shared H100.", "relaxations with the learned potential PET-MAD, and not DFT (48 atoms): 125 s on 16 vCPUs (AMD EPYC).", "r²SCAN+rVV10 single point in our DFT code, 6 runs (108 atoms): 23 to 239 s each on 16 vCPUs (AMD EPYC, Intel Xeon).", "r²SCAN+rVV10 relaxation in our DFT code, 8 runs (108 atoms): 32 to 131 s each on 16 vCPUs (AMD EPYC).", "HSE06 single point in our DFT code (108 atoms): 13 s on one H200.", "HSE06 relaxation in our DFT code, 7 runs (108 atoms): 13 to 19 s each on one H200.", "HSE06 relaxation in our DFT code, 3 runs (108 atoms): 147 to 408 s each on 16 vCPUs (AMD EPYC, Intel Xeon).", "HSE06 search for a lower electronic state in our DFT code (108 atoms): 1,595 s on 32 vCPUs (Intel Xeon).", "screened hybrid single point in our DFT code (108 atoms): 22 s on one H200.", "screened hybrid single point with a search for a lower electronic state in our DFT code, 2 runs (108 atoms): 36 to 95 s each on one H100.", "rev-vdW-DF2 single point in our DFT code (108 atoms): 21 s on 16 vCPUs (AMD EPYC).", "rev-vdW-DF2 relaxation with a search for a lower electronic state in our DFT code, 5 runs (108 atoms): 48 to 427 s each on 16 vCPUs (AMD EPYC, Intel Xeon).", "HSE06 search for a lower electronic state in our DFT code, 4 runs (108 atoms): 27 to 39 s each on one H200.", "r²SCAN+rVV10 search for a lower electronic state in our DFT code, 5 runs (108 atoms): 92 to 474 s each on 16 vCPUs (AMD EPYC).", "screened hybrid single point with a search for a lower electronic state in our DFT code, 3 runs (108 atoms): 28 to 78 s each on one H200.", "r²SCAN+rVV10 spin–orbit single point in our DFT code (108 atoms): 10 s on one H200.", "r²SCAN+rVV10 spin–orbit single point with a search for a lower electronic state in our DFT code, 3 runs (108 atoms): 19 to 30 s each on one H200.", "r²SCAN+rVV10 single point in our DFT code (243 atoms): 14 s on one H200.", "r²SCAN+rVV10 relaxation in our DFT code, 3 runs (243 atoms): 15 to 38 s each on one H200.", "HSE06 search for a lower electronic state in our DFT code (108 atoms): 102 s on one H100.", "r²SCAN+rVV10 spin–orbit single point with a search for a lower electronic state in our DFT code (108 atoms): 25 s on one H100.", "r²SCAN+rVV10 relaxation in our DFT code (243 atoms): 26 s on one H100."]}